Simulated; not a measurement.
{"formula": "V4Ni5Rh4", "space_group": "I4/m", "property": "Bader charges", "method": {"name": "r²SCAN, with Bader's analysis of the density", "program": "our DFT code", "known_error": "In our tests on over 100 crystals, our DFT code's and VASP's mean charges of an element differed by 0.01 e in the median, and by about 0.3 e at most, in perchlorates, where our DFT code's match a calculation with all the electrons."}, "notes": ["Sites are numbered by element in the order of the structure's list, and are given only where an element's atoms differ by 0.05 e or more.", "A Bader charge is not an oxidation state: in a salt it's usually smaller, and in an alloy it also counts how the atoms share the space.", "Our own script averages the atoms' charges, and gives any maximum of the density on a bond between two like atoms of a non-metal or metalloid to those atoms.", "Electrons between the atoms, as in an electride, count as an atom's unless the density has a maximum there."], "values": {"mean_charges_e": {"V": 1.19, "Ni": -0.36, "Rh": -0.74}, "charges_of_unlike_sites_e": {"Ni1": -0.45, "Ni2": -0.34}, "mean_basin_volumes_Å3": {"V": 9.1, "Ni": 11.8, "Rh": 16.3}}, "structure": {"cell": {"a": 9.293, "c": 3.718}, "sites": [["V", "8h", 0.1343, 0.2293, 0], ["Ni", "2a", 0, 0, 0], ["Ni", "8h", 0.3197, 0.4533, 0], ["Rh", "8h", 0.0978, 0.6291, 0]], "relaxed_in": "r²SCAN", "starting_structure": "a calculated one from the Alexandria database"}, "ground_state": {"method": "r²SCAN", "program": "our DFT code", "energy_above_hull_meV_per_atom": 72, "magnetic_order": "none"}, "run_times": {"this_property": ["Our DFT code, r²SCAN single point with Bader charges (13 atoms, 648 k-points): 27 s on 16 vCPUs (Intel Xeon)."]}}